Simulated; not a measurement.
{"formula": "Mn2TiO6", "space_group": "P-31m", "property": "surface energy and band edges", "of": {"face": "(1 0 -1 0)", "termination": "half a plane of MnO2, with half a plane of MnO2 at 1.34 Å and TiO2 at 2.74 Å beneath it as cut"}, "method": {"name": "r²SCAN+U (U = 1.7 eV on Mn and 1.4 eV on Ti) on a slab, with HSE06 for the band edges that are marked so", "program": "dft", "known_error": "Magnets with a gap are untested, and on ten faces of other crystals ionisation energies were on average 0.8 eV too low in r²SCAN and 0.4 eV off in HSE06, and up to 1.7 and 1.1 too low. No slab in those tests had a U."}, "notes": ["The slab was started in the crystal's magnetic order, and no other was tried at the face.", "The band edges are the crystal's own, and leave out the face's states in the gap.", "The moments are sizes, for each element's outermost atoms, however deep those lie. Each is within a sphere whose radius is about 0.4 of its atom's shortest bond, so a change in that bond at the face changes the value by that alone.", "The cut isn't flat, but goes round some atoms.", "The cut breaks 9.7 Mn–O (1.89 Å) and 9.7 Ti–O (1.98 Å) bonds per nm², for the two new faces together.", "With a U, the d or f electrons at a face may have several states, and no other was sought.", "The slab is bare and stoichiometric. A learned potential (PET-OMat) chose its cut and starting positions, from which r²SCAN+U relaxed it, with its middle held. A reconstruction may have been missed.", "The remaining notes are on the crystal's structure and ground state.", "In our tests on oxides, the gap in r²SCAN with a U missed measured ones by 0.5 eV on average, and was about as often too wide as too narrow.", "r²SCAN+U can choose the wrong magnetic order, or give one to a crystal that really has none."], "values": {"surface_energy_J_per_m2": 1.76, "ionisation_energy_eV": 7.4, "electron_affinity_eV": 5.53, "ionisation_energy_hse06_eV": 8.21, "electron_affinity_hse06_eV": 5.29, "gap_at_face_eV": 1.1, "filled_surface_states_above_valence_top_eV": 0.62, "empty_surface_states_below_conduction_bottom_eV": 0.15, "tensile_surface_stress_averaged_over_directions_N_per_m": -1.1, "outer_atoms_move_out_from_slab_middle_A": {"O": 0.04, "Mn": -0.26}, "moment_within_spheres_of_topmost_atoms_μB": {"Mn": 2.38}, "their_moment_within_spheres_in_the_crystal_μB": {"Mn": 2.53}}, "structure": {"cell": {"a": 4.78, "c": 4.326}, "sites": [["Mn", "2c", "1/3", "2/3", 0], ["Ti", "1b", 0, 0, 0.5], ["O", "6k", 0.3402, 0, 0.2388]], "relaxed_in": "r²SCAN+U (U = 1.7 eV on Mn and 1.4 eV on Ti)", "starting_structure": "a calculated one from the Open Quantum Materials Database", "slab": {"atoms": 90, "thickness_A": 20.7, "surface_cell": {"a": 4.78, "b": 8.65, "gamma": 90.0}}}, "ground_state": {"method": "r²SCAN+U", "program": "dft", "energy_above_hull_meV_per_atom": 27, "magnetic_order": "antiferromagnetic"}, "run_times": {"this_property": ["The learned potential PET-OMat, first guess at the structure, which DFT may not use (18 atoms): 13 s on 4 vCPUs (AMD EPYC).", "The learned potential PET-OMat, screening and relaxations of candidate slabs, 4 runs: from 64 s (at most 96 atoms, 1 face) to 6.6 min (at most 96 atoms, 7 faces) on 16 vCPUs, summing to 13 min.", "r²SCAN+U relaxation in a fixed cell, 6 runs (8 k-points, spin-polarised, cell with vacuum): from 54 s (54 atoms, 8 steps) to 2.4 min (108 atoms, 6 steps) on 16 vCPUs (AMD EPYC), summing to 9.5 min.", "r²SCAN+U single point, 10 runs (spin-polarised): from 19 s (36 atoms, 45 k-points) to 2.1 min (108 atoms, 15 k-points, cell with vacuum) on 16 vCPUs (AMD EPYC), summing to 8.5 min.", "r²SCAN+U single point, 2 runs (18 atoms, 90 k-points, spin-polarised): 31 to 35 s each on 4 vCPUs (AMD EPYC).", "r²SCAN+U single point with band energies, 3 runs (spin-polarised, cell with vacuum): from 2.8 min (108 atoms, 10 k-points, bands at 22 k-points) to 4.8 min (108 atoms, 15 k-points, bands at 29 k-points) on 16 vCPUs (AMD EPYC), summing to 11 min.", "r²SCAN+U single point with band energies (18 atoms, 48 k-points, bands at 1 k-point, spin-polarised): 11 s on 4 vCPUs (AMD EPYC).", "HSE06 single point with band energies (18 atoms, 48 k-points, bands at 1 k-point, spin-polarised): 24 s on 16 vCPUs (AMD EPYC).", "HSE06 single point, 3 runs (6 k-points, spin-polarised, cell with vacuum): from 3.3 min to 5.3 min (both of those: 72 atoms) on 16 vCPUs (AMD EPYC), summing to 12 min.", "Together these used 15 vCPU-hours.", "These runs were for 3 cuts of its faces together."]}}